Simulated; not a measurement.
{"formula": "Sc3CrO6", "space_group": "R-3", "property": "relaxed structure and ground state", "method": {"name": "vdW-DF-cx", "program": "VASP 6.6.1", "in_general": "The crystal is relaxed with density functional theory in VASP, a plane-wave PAW code, using vdW-DF-cx, a nonlocal van der Waals functional, with spin. DFT starts from a learned potential's guess (PET-MAD or PET-OMat) where that lies near the starting structure, and from the starting structure too where the guess goes far. A few collinear magnetic orders are tried wherever a moment survives, and the relaxation keeps the starting symmetry unless such an order lowers it. All this is at 0 K, for perfectly ordered crystals, without zero-point energy, spin–orbit coupling or a Hubbard U. VASP gives the energies, forces and stresses, and our own optimiser moves the atoms and the cell, with the stress corrected for the finite cutoff.", "caveats": ["This functional's exchange is a GGA's, which makes a magnetic insulator's gap far too narrow, or closes it. In our test rev-vdW-DF2 gave NiCl₂ 1.0 eV, where HSE06 gave 4.2."]}, "notes": ["This functional's exchange is a GGA's, which makes a magnetic insulator's gap far too narrow, or closes it. In our test rev-vdW-DF2 gave NiCl₂ 1.0 eV, where HSE06 gave 4.2."], "values": {"volume_Å3_per_atom": 11.24, "density_g_per_cm3": 4.18, "formation_energy_eV_per_atom": -3.301, "band_gap_eV": 1.82, "least_direct_gap_eV": 1.82, "magnetic_order": "ferromagnetic", "net_spin_moment_μB_per_formula_unit": 3.0, "largest_atomic_spin_moment_μB": 2.37}, "structure": {"cell": {"a": 8.747, "c": 10.175}, "sites": [["Sc", "18f", 0.0432, 0.2676, 0.2042], ["Cr", "3a", 0, 0, 0], ["Cr", "3b", 0, 0, 0.5], ["O", "18f", 0.024, 0.2081, 0.4006], ["O", "18f", 0.0276, 0.1869, 0.8789]], "relaxed_in": "vdW-DF-cx", "starting_structure": "a calculated one from the Alexandria database", "before_relaxation": {"space_group": "R-3", "cell": {"a": 8.86, "c": 10.345}, "sites": [["Sc", "18f", 0.0423, 0.267, 0.2058], ["Cr", "3a", 0, 0, 0], ["Cr", "3b", 0, 0, 0.5], ["O", "18f", 0.025, 0.2104, 0.4011], ["O", "18f", 0.0273, 0.1868, 0.8772]]}}, "notes_on_the_results": {"notes": ["Relaxed Sc₃CrO₆: space group R-3, 20 atoms in the primitive cell, 11.24 Å³ per atom, 4.18 g/cm³", "Neighbours: Sc has 6 O at 2.05 to 2.17 Å. Cr1 has 6 O at 1.96 Å [CrO₆ octahedron, angles 85 to 95°]. Cr2 has 6 O at 2.00 Å [CrO₆ octahedron, angles 83 to 97°]. O1 has 1 Cr at 2.00 Å and 3 Sc (1 at 2.05, 1 at 2.15 and 1 at 2.17 Å). O2 has 1 Cr at 1.96 Å and 3 Sc (2 at 2.09 and 1 at 2.13 Å). The shortest Sc–Cr distance is 3.01 Å and Sc–Sc 3.22 Å.", "Formation energy: −3.301 eV per atom, from hcp Sc (space group P6_3/mmc), antiferromagnetic bcc Cr (space group Im-3m) and O₂ molecules.", "Magnetism: undecided, since the lowest states are too close to rank with confidence. One has a net moment of 1.5 μB per formula unit, and the results here are for another, which is ferromagnetic, with a net moment of 3.00 μB per formula unit (μ₀M = 0.311 T). The moments within atomic spheres, whose radii are about 0.4 of each atom's shortest bond and so grow with it, are Cr1 2.30, Cr2 2.37 μB.", "No state is clearly lower than this one, of those found from eight collinear starts. On the structure relaxed from parallel spins, rougher runs with fewer k-points give the states these energies in meV per Cr, by the share of pairs that are opposed: half of Cr1–Cr2 at 5.09 Å, half at 5.33 Å and none of Cr2–Cr2 at 6.08 Å, −3.7; none of Cr1–Cr2 at 5.09 Å, 2/3 at 5.33 Å and 2/3 of Cr2–Cr2 at 6.08 Å, −3.6; half of Cr1–Cr2 at 5.09 Å, half at 5.33 Å and all of Cr2–Cr2 at 6.08 Å, −3.5; all of Cr1–Cr2 at 5.09 Å, 1/3 at 5.33 Å and 2/3 of Cr2–Cr2 at 6.08 Å, −3.3; parallel, 0. With each relaxed and with the full k-points, the lowest of them lies 0.8 meV per Cr below this state, which is too little to count. The list leaves out further states, from −0.7 up.", "Band gap (vdW-DF-cx): 1.82 eV, direct, at the zone-boundary point k = (0.5, 0.5, 0). Both edges belong to the majority spin. Here k is in the reciprocal axes of the conventional cell."]}, "run_times": {"this_calculation": ["The learned potential PET-OMat, first guess at the structure, which DFT may not use (20 atoms): 12 s on 4 vCPUs (AMD EPYC).", "VASP, vdW-DF-cx single point, 15 runs: from 56 s (20 atoms, 3×3×3 k-mesh, light settings) to 39 min (40 atoms, 48 k-points, spin-polarised) on 32 vCPUs, summing to 1.8 h.", "The learned potential PET-OMat, finite-difference Hessian to precondition DFT's relaxation (20 atoms): 8 s on 4 vCPUs (AMD EPYC).", "VASP, vdW-DF-cx relaxation (20 atoms, 3×3×3 k-mesh, spin-polarised, 3 steps): 3.9 min on 32 vCPUs (Intel Xeon).", "VASP, vdW-DF-cx single point with band energies (20 atoms, 108 k-points, bands at 145 k-points, spin-polarised): 12 min on 32 vCPUs (AMD EPYC).", "Together these used 65 vCPU-hours."]}}